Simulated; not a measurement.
{"material": "amorphous SiO₂/largely crystalline HfO₂ with an oxide layer of 75% Dy and 25% Zr", "family": "dipole layers between amorphous silica and largely crystalline hafnia", "design": {"dopant": "Dy", "codopant": "Zr", "share": 25}, "added_cations_1e14_per_cm2": {"Dy": 5.44, "Zr": 1.81}, "method": "Learned potentials made this structure. NEP89 quenched the two films, and PET-MAD relaxed them, and then, with every mass set to 25 u, melted the middle of the stack at 5000 K, held it at 3200 K for 4.5 ps, cooled it to 1400 K in 9 ps and then to 100 K, and relaxed it. r²SCAN in our DFT code at 500 eV (PAW, Γ point, dipole correction) then relaxed it for up to 12 steps, towards 0.12 eV/Å. Atoms tagged 0 stayed where the potentials put them, and those tagged 2 moved as one body. The undoped stacks' and crystalline oxides' values were calculated beforehand in our DFT code, with the same PAW files. A threshold shift is the vacuum step of a blank, which is the same stack with a layer of HfO₂, less this stack's. The learned potential is poor for open 4f shells, so it melted Y in place of Dy, and only the DFT relaxation tells the two apart. There Dy is trivalent, with its 4f electrons held in the core, so their levels are left out of the gap.", "check_against_measurements": "This method missed its check: for six elements, differences between mean shifts were 0.32 V off, where 0.25 was allowed and predicting no change gives 0.44. That supports a large change's direction, and not its size. The other quantities are unchecked. Measured with Dy alone, in other stacks: about −0.25 V from a 1 nm cap, of which an unknown share reached the interface (Van Elshocht et al., Journal of Vacuum Science and Technology B 27, 209, 2009). No measured shift was compared for Zr.", "limits": "There is no silicon channel, gate metal or fixed charge, and the layer was put at the interface by hand. The potentials have no explicit long-range electrostatics. PET-MAD's energies favour large dipoles more than r²SCAN's do, so it probably exaggerates differences between layers. The slab's free faces can set its gap. The melt's height is fixed by an assumed volume for each oxide, which the added thickness mostly repeats.", "note": "This is one small glass. Its step scatters from glass to glass by 0.6 to 1.2 V, depending on the layer, so only the mean of many is a prediction. A state's shares are as our DFT code divides it among the atoms, and another division would give other shares.", "caution": "Some of these results are doubtful; see the notes after them.", "zero_of_the_shifts": "The blank only adds HfO₂ to HfO₂, which should shift nothing, yet its vacuum step lies 0.26 ± 0.05 V from that of the stack with no layer, for an unknown cause. So the zero of these shifts is unsure by about that much, and those from the blank were mostly more negative than the measured ones.", "threshold_shift_of_all_cells_V": {"mean": -0.361, "standard_error": 0.074, "cells": 127, "mean_from_the_stack_with_no_layer": -0.1}, "r2SCAN": {"vacuum_step_hafnia_less_silica_eV": -0.693, "slab_gap_eV": 3.652, "highest_filled_state_shares": {"Si": 0.0, "O": 0.93, "Hf": 0.02, "Zr": 0.0, "Dy": 0.05}, "lowest_empty_state_shares": {"Si": 0.04, "O": 0.57, "Hf": 0.2, "Zr": 0.06, "Dy": 0.13}, "threshold_shift_V": -0.787, "largest_force_left_eV_per_angstrom": 0.471, "dopants": {"Dy": {"effective_coordination_number": 4.69, "oxygen_bond_angstrom": 2.219, "share_of_its_oxygens_on_Si": 0.39, "share_of_its_oxygens_on_Hf": 0.52}, "Zr": {"effective_coordination_number": 6.22, "oxygen_bond_angstrom": 2.131, "share_of_its_oxygens_on_Si": 0.23, "share_of_its_oxygens_on_Hf": 0.62}}, "Si_O_Si_bridges": 44, "oxygens_on_one_Si": 8, "O_O_bonds": 0}, "structure_from_the_learned_potentials": {"cell_angstrom": [10.5, 10.5, 29.0], "elements": "Si O Si O O O O O O Si O O Si O O O Si O O O Si O O O Si O O O O O Si O Si Si Si Si Si Si O O O O O Si Si O O O Si O O Si O Si Si O O Si O Si O O O O Si O O O O O Si O O Hf O O O O O O O O Hf Hf O Hf O O Hf O O O O O O O O O Hf Hf Hf Hf Hf Hf Hf O Hf O O O O O Hf Hf Hf Hf O O O Hf O O O Hf O O O Hf O O O O O Hf Hf O O O O Hf O Hf O O O O O O O Zr O Dy Dy O O O Dy Dy O Zr O Dy Dy O O", "tags": "001010011000010001111111000001010000111000110110110101100110010001101110211221221112112121212112221212111221111211212211222211222212122112121221111111111111111111111", "positions_angstrom": [[4.132, 8.754, 5.897], [2.688, 8.373, 5.195], [2.805, 1.896, 15.056], [7.721, 10.191, 6.258], [1.543, 1.924, 16.079], [3.812, 10.216, 6.505], [1.936, 1.716, 6.016], [4.032, 2.89, 10.206], [4.216, 9.314, 12.048], [5.612, 3.394, 6.609], [0.353, 2.418, 8.105], [10.269, 0.332, 6.611], [8.254, 7.881, 8.432], [9.229, 4.476, 12.475], [8.756, 3.938, 7.868], [3.432, 5.638, 8.315], [9.342, 2.672, 8.699], [2.268, 1.169, 10.904], [2.751, 7.236, 12.282], [6.573, 2.472, 10.522], [3.981, 7.857, 11.39], [5.55, 4.88, 10.536], [0.096, 5.116, 20.013], [1.44, 6.438, 10.057], [0.407, 1.832, 6.567], [3.043, 1.366, 8.285], [9.001, 9.326, 8.415], [4.945, 4.82, 6.186], [0.233, 7.231, 5.517], [1.335, 10.374, 13.01], [9.237, 6.753, 5.955], [3.57, 7.828, 9.825], [8.638, 3.799, 6.241], [2.546, 6.866, 8.94], [3.883, 5.871, 6.76], [1.753, 7.31, 6.042], [1.534, 6.172, 11.68], [6.654, 2.168, 12.104], [4.735, 0.366, 10.11], [9.83, 2.774, 5.74], [2.514, 5.866, 5.865], [5.71, 3.415, 8.213], [8.234, 2.033, 12.438], [1.603, 1.316, 12.407], [7.04, 8.724, 6.039], [5.776, 3.165, 13.014], [3.92, 2.966, 15.478], [8.46, 1.379, 8.221], [5.512, 3.495, 9.796], [9.377, 3.022, 10.253], [4.424, 7.41, 6.785], [9.251, 6.017, 13.047], [5.634, 8.903, 5.235], [6.998, 7.524, 11.263], [9.443, 2.987, 11.866], [9.16, 6.843, 7.578], [8.917, 5.226, 5.527], [3.467, 1.404, 9.856], [7.796, 7.252, 9.864], [3.354, 1.25, 6.716], [6.888, 8.104, 7.561], [0.165, 6.636, 12.432], [7.098, 3.296, 5.944], [4.581, 2.198, 6.205], [8.854, 0.055, 7.371], [0.274, 2.246, 12.313], [6.031, 0.704, 12.476], [1.863, 7.658, 7.662], [7.95, 6.879, 12.427], [5.409, 7.058, 11.66], [5.451, 10.165, 11.392], [8.114, 7.74, 5.292], [9.155, 1.584, 23.75], [6.929, 1.726, 18.219], [9.115, 9.488, 14.778], [6.346, 1.582, 23.801], [9.156, 5.086, 23.748], [8.099, 8.534, 20.179], [1.416, 3.333, 21.989], [3.912, 8.583, 23.752], [5.354, 1.604, 19.873], [8.017, 5.179, 20.176], [1.636, 8.531, 18.242], [10.45, 10.331, 23.377], [6.564, 8.714, 16.322], [4.217, 3.262, 19.65], [3.906, 1.589, 23.746], [5.558, 6.842, 18.029], [7.784, 1.584, 22.278], [8.125, 3.657, 18.239], [3.947, 6.832, 21.792], [3.451, 9.878, 17.849], [9.162, 8.585, 23.751], [5.034, 5.276, 14.339], [2.769, 5.158, 20.195], [3.903, 5.087, 23.752], [6.345, 5.082, 23.802], [3.941, 3.34, 21.792], [6.721, 5.134, 18.504], [5.2, 6.833, 23.377], [6.922, 8.522, 18.455], [2.535, 5.084, 22.276], [9.462, 3.417, 19.713], [9.463, 6.871, 19.689], [4.175, 6.885, 19.689], [6.666, 3.334, 21.988], [10.453, 6.833, 23.373], [5.256, 5.083, 19.895], [8.077, 1.509, 19.936], [0.176, 8.539, 19.817], [3.375, 0.35, 15.134], [9.192, 3.332, 21.794], [1.561, 5.169, 18.585], [4.856, 10.026, 16.333], [7.783, 5.084, 22.277], [4.312, 10.334, 19.69], [9.195, 10.332, 21.793], [1.097, 5.084, 23.799], [8.134, 6.786, 18.09], [9.64, 10.298, 19.561], [1.096, 1.582, 23.805], [6.352, 8.585, 23.803], [6.67, 10.332, 21.985], [5.196, 3.334, 23.375], [5.396, 8.559, 19.9], [5.637, 3.327, 18.037], [6.671, 6.835, 21.991], [5.203, 10.332, 23.376], [1.42, 10.334, 21.989], [3.946, 10.33, 21.794], [0.075, 1.752, 19.722], [9.196, 6.835, 21.791], [0.226, 3.644, 17.895], [2.539, 8.585, 22.278], [2.532, 1.584, 22.278], [2.817, 1.502, 19.912], [2.79, 3.505, 18.218], [1.422, 6.835, 21.983], [8.691, 9.518, 17.949], [10.446, 3.332, 23.378], [2.856, 6.758, 18.133], [7.788, 8.584, 22.279], [1.103, 8.582, 23.8], [1.133, 8.513, 16.217], [6.692, 9.14, 11.134], [0.798, 10.412, 18.262], [5.949, 10.369, 18.216], [2.554, 2.165, 13.447], [6.832, 4.988, 16.351], [5.816, 3.524, 15.165], [7.771, 2.991, 14.827], [8.952, 3.964, 16.226], [5.537, 6.837, 15.764], [4.124, 8.393, 15.3], [2.841, 8.596, 20.085], [5.999, 1.192, 15.94], [9.444, 8.054, 16.164], [4.328, 4.721, 12.331], [2.167, 4.77, 12.015], [1.454, 1.862, 18.154], [8.543, 1.609, 16.968], [8.03, 0.741, 15.078], [2.204, 9.058, 14.418], [9.249, 6.056, 14.677], [0.296, 6.761, 18.026]]}, "structure_after_r2SCAN": {"cell_angstrom": [10.5, 10.5, 29.0], "elements": "Si O Si O O O O O O Si O O Si O O O Si O O O Si O O O Si O O O O O Si O Si Si Si Si Si Si O O O O O Si Si O O O Si O O Si O Si Si O O Si O Si O O O O Si O O O O O Si O O Hf O O O O O O O O Hf Hf O Hf O O Hf O O O O O O O O O Hf Hf Hf Hf Hf Hf Hf O Hf O O O O O Hf Hf Hf Hf O O O Hf O O O Hf O O O Hf O O O O O Hf Hf O O O O Hf O Hf O O O O O O O Zr O Dy Dy O O O Dy Dy O Zr O Dy Dy O O", "tags": "001010011000010001111111000001010000111000110110110101100110010001101110211221221112112121212112221212111221111211212211222211222212122112121221111111111111111111111", "positions_angstrom": [[4.132, 8.754, 5.897], [2.688, 8.373, 5.195], [3.116, 2.026, 14.638], [7.721, 10.191, 6.258], [1.866, 2.064, 15.64], [3.812, 10.216, 6.505], [1.936, 1.716, 6.016], [4.072, 2.791, 10.244], [4.29, 9.367, 11.956], [5.612, 3.394, 6.609], [0.353, 2.418, 8.105], [10.269, 0.332, 6.611], [8.254, 7.881, 8.432], [9.262, 4.576, 12.374], [8.756, 3.938, 7.868], [3.432, 5.638, 8.315], [9.342, 2.672, 8.699], [2.232, 1.056, 10.736], [2.732, 7.432, 12.178], [6.665, 2.535, 10.454], [4.028, 7.903, 11.29], [5.379, 4.82, 10.689], [0.431, 5.367, 19.505], [1.497, 6.37, 10.048], [0.407, 1.832, 6.567], [3.043, 1.366, 8.285], [9.001, 9.326, 8.415], [4.945, 4.82, 6.186], [0.233, 7.231, 5.517], [1.402, 10.588, 13.022], [9.237, 6.753, 5.955], [3.576, 7.868, 9.747], [8.638, 3.799, 6.241], [2.546, 6.866, 8.94], [3.883, 5.871, 6.76], [1.753, 7.31, 6.042], [1.567, 6.295, 11.677], [6.837, 2.166, 12.017], [4.802, 0.329, 9.982], [9.83, 2.774, 5.74], [2.514, 5.866, 5.865], [5.71, 3.415, 8.213], [8.414, 2.028, 12.338], [1.682, 1.413, 12.231], [7.04, 8.724, 6.039], [6.132, 3.174, 13.02], [4.167, 3.2, 14.891], [8.46, 1.379, 8.221], [5.502, 3.513, 9.817], [9.442, 3.082, 10.218], [4.424, 7.41, 6.785], [9.302, 6.141, 12.841], [5.634, 8.903, 5.235], [7.006, 7.564, 11.191], [9.548, 3.07, 11.814], [9.16, 6.843, 7.578], [8.917, 5.226, 5.527], [3.513, 1.341, 9.811], [7.837, 7.203, 9.846], [3.354, 1.25, 6.716], [6.888, 8.104, 7.561], [0.122, 6.821, 12.175], [7.098, 3.296, 5.944], [4.581, 2.198, 6.205], [8.854, 0.055, 7.371], [0.449, 2.471, 12.246], [6.135, 0.736, 12.336], [1.863, 7.658, 7.662], [7.91, 6.956, 12.424], [5.447, 7.141, 11.547], [5.537, 10.196, 11.278], [8.114, 7.74, 5.292], [9.496, 1.835, 23.23], [7.174, 1.97, 17.894], [9.441, 9.541, 14.358], [6.687, 1.833, 23.28], [9.497, 5.338, 23.228], [8.41, 8.797, 19.645], [1.757, 3.584, 21.469], [4.252, 8.834, 23.231], [5.663, 1.892, 19.35], [8.358, 5.385, 19.648], [1.965, 8.786, 17.821], [10.791, 10.582, 22.857], [6.985, 9.096, 15.811], [4.498, 3.555, 19.13], [4.247, 1.84, 23.226], [5.929, 7.08, 17.436], [8.124, 1.835, 21.757], [8.417, 3.786, 17.709], [4.288, 7.083, 21.272], [3.792, 10.136, 17.396], [9.503, 8.836, 23.231], [5.275, 5.354, 14.158], [3.123, 5.355, 19.673], [4.244, 5.338, 23.232], [6.686, 5.333, 23.282], [4.282, 3.591, 21.271], [7.077, 5.362, 17.998], [5.541, 7.084, 22.857], [7.289, 8.674, 17.913], [2.876, 5.336, 21.755], [9.77, 3.664, 19.216], [9.82, 7.165, 19.177], [4.535, 7.112, 19.169], [7.007, 3.585, 21.468], [10.794, 7.084, 22.853], [5.602, 5.327, 19.363], [8.368, 1.828, 19.586], [0.508, 8.827, 19.335], [3.79, 0.542, 14.688], [9.533, 3.583, 21.274], [1.892, 5.412, 18.087], [5.208, 10.221, 15.932], [8.124, 5.335, 21.757], [4.682, 10.528, 19.223], [9.536, 10.583, 21.273], [1.437, 5.335, 23.278], [8.492, 6.885, 17.574], [9.878, 10.604, 18.907], [1.437, 1.833, 23.284], [6.693, 8.836, 23.283], [7.01, 10.584, 21.465], [5.536, 3.585, 22.855], [5.748, 8.732, 19.393], [5.904, 3.622, 17.423], [7.012, 7.086, 21.47], [5.544, 10.583, 22.855], [1.76, 10.585, 21.469], [4.287, 10.581, 21.274], [0.393, 2.007, 19.22], [9.537, 7.086, 21.271], [0.533, 3.896, 17.378], [2.879, 8.836, 21.757], [2.873, 1.835, 21.758], [3.153, 1.754, 19.4], [3.101, 3.746, 17.687], [1.763, 7.086, 21.463], [9.195, 9.322, 17.388], [10.787, 3.583, 22.857], [3.185, 7.007, 17.675], [8.129, 8.835, 21.758], [1.444, 8.833, 23.28], [1.575, 8.676, 15.782], [6.771, 9.177, 11.002], [1.111, 10.654, 17.731], [6.332, 10.537, 17.838], [2.864, 2.289, 13.006], [7.292, 5.258, 15.857], [6.198, 3.621, 15.095], [8.233, 2.966, 14.862], [9.388, 4.374, 15.797], [6.095, 7.074, 15.108], [4.576, 8.579, 14.895], [3.208, 8.857, 19.584], [6.309, 1.467, 15.718], [9.947, 8.103, 15.705], [4.214, 4.309, 12.576], [2.136, 4.963, 12.249], [1.786, 2.078, 17.717], [8.914, 1.241, 17.149], [8.433, 0.664, 15.11], [2.63, 9.194, 14.032], [9.474, 6.205, 14.444], [0.649, 7.0, 17.54]]}, "notes_on_the_results": {"known_limit": "Where our DFT code holds a lanthanide's 4f shell in the core, it uses pslibrary's PAW files with an added f projector. That projector was set by agreement with VASP, so a repeat in VASP isn't wholly independent. "}, "run_times": ["melt and quench of 2 cells with the learned potential PET-MAD, 64 runs (165 atoms): 3,005 to 5,240 s each on 4 vCPUs (AMD EPYC).", "r²SCAN relaxation in our DFT code, 128 runs (165 atoms): 149 to 958 s each on 16 vCPUs (AMD EPYC, Intel Xeon).", "HSE06 single point in our DFT code, 4 runs (165 atoms): 611 to 1,019 s each on 16 vCPUs (AMD EPYC, Intel Xeon)."]}